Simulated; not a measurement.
{"formula": "CsFeTiSe3", "space_group": "P2_1/m", "property": "electric field gradients and quadrupole couplings", "method": {"name": "r²SCAN+rVV10", "program": "dft", "known_error": "In our tests on 74 crystals, none a known magnet or with a U, 83 quadrupole couplings lay typically 10% from the measured ones, but small ones can be far off, and in four salts with nearly degenerate d orbitals Fe's Mössbauer splittings were mostly 1.6 to 3 times too large."}, "notes": ["The gradients are for atoms at rest. Vzz is the tensor's principal value of largest size. A coupling is the size of eQVzz/h, for the isotope's tabulated quadrupole moment Q (Stone, IAEA, INDC(NDS)-0833, 2021). A site's number counts its element's sites in the structure's order.", "The gradients are those of the magnetic state, whose order, uneven filling of the orbitals or slight distortion can give a site a gradient or an asymmetry that the structure's symmetry forbids. Where it makes a site's atoms differ, the largest is given. An NQR line leaves out the hyperfine field of that order, which would split it.", "The remaining notes are on the crystal's structure and ground state.", "Without a U, r²SCAN+rVV10 can turn an insulating sulfide or selenide with moments into a metal, as r²SCAN did GaV₄S₈ in our tests, though most such metals had no gap in HSE06 either.", "r²SCAN+rVV10 can give a metal moments that are too large, or that the real one lacks, and can choose the wrong order.", "r²SCAN puts the magnetic metals Cr, Fe and Co too low in energy beside many of their compounds, so this crystal's energy above the hull may be too high."], "caution": "Some of these results are doubtful; see the notes after them.", "structure": {"cell": {"a": 9.271, "b": 3.788, "c": 10.038, "beta": 118.02}, "sites": [["Cs", "2e", 0.0262, 0.25, 0.2544], ["Fe", "2e", 0.5211, 0.25, 0.5951], ["Ti", "2e", 0.4759, 0.25, 0.1405], ["Se", "2e", 0.33, 0.25, 0.8546], ["Se", "2e", 0.668, 0.25, 0.4417], ["Se", "2e", 0.7199, 0.25, 0.8571]], "relaxed_in": "r²SCAN+rVV10", "starting_structure": "a calculated one from the Alexandria database"}, "values": {"sites": {"Cs": {"Vzz_1e21_V_per_m2": -9.7, "asymmetry": 0.66, "isotope": "133Cs", "quadrupole_coupling_size_MHz": 0.804, "highest_NQR_line_MHz": 0.164}, "Fe": {"Vzz_1e21_V_per_m2": -2.15, "asymmetry": 0.61}, "Ti": {"Vzz_1e21_V_per_m2": -2.55, "asymmetry": 0.18, "Vzz_axis": "at 26° to its shortest bond (to Se)", "isotope": "49Ti", "quadrupole_coupling_size_MHz": 15.2, "highest_NQR_line_MHz": 3.25}, "Se1": {"Vzz_1e21_V_per_m2": -3.7, "asymmetry": 0.23}, "Se2": {"Vzz_1e21_V_per_m2": 5.6, "asymmetry": 0.41}, "Se3": {"Vzz_1e21_V_per_m2": -2.66, "asymmetry": 0.01}}}, "ground_state": {"method": "r²SCAN+rVV10", "program": "dft", "energy_above_hull_meV_per_atom": 31, "magnetic_order": "ferrimagnetic", "kind_of_order_is_decided_in_this_method": false}, "notes_on_the_results": {"notes": ["At Cs, Fe, Se1, Se2 and Se3, a coarser mesh of k-points may change the gradient by up to a quarter, or by 0.04 × 10²¹ V/m² where it is small.", "The remaining notes are on the crystal's structure and ground state.", "The magnetic order is undecided, since the lowest states are too close to rank with confidence."]}, "run_times": {"this_property": ["r²SCAN+rVV10 single point with electric field gradients, 2 runs (12 atoms, spin-polarised): 2.0 min (280 k-points) and 3.4 min (616 k-points) on 16 vCPUs (Intel Xeon)."]}}